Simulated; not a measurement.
{"step": "cyclo[C(CH2CH3)(SiI3)CHCHCHCH]* → cyclo[C(CH2CH3)(SiI2)CHCHCHCH]* + I*", "face": "CsCl-type RuSi(110)", "about": "Part of a network of reactions for the thermal atomic layer deposition of RuSi on itself. The slab was cut from the crystal at rev-vdW-DF2's lattice (a = 2.931 Å), and is 6.3 Å thick, with its lowest 50% of atoms held and Ru and Si outermost. In rev-vdW-DF2 it had the lowest surface energy of 8 endings of 5 low-index faces that aren't polar, each in its smallest cell, at chemical potentials midway between those of the film's equilibria with its two neighbouring solids. In rev-vdW-DF2's tests of this slab with Cl, CO and an adatom, a finer k-mesh than the energies' moved an energy of adsorption by up to 0.03 eV (1.5%), a wider cell (where the site was the same) by 0.02 eV (1.1%), and more held layers by 0.04 eV (2.2%), where the percentages are of those energies' mean size. The film is taken to be this form of the crystal, though it may grow in another, or be amorphous.", "method": "Plane-wave PAW DFT in our DFT code. rev-vdW-DF2 made the structures and vibrations, from starts that learned potentials proposed, and r²SCAN+rVV10, optB88-vdW and RPBE are single points on those structures. optB88-vdW is close kin to rev-vdW-DF2, so their agreement shows little, and RPBE has no dispersion, so it binds large fragments too weakly. A star marks what is adsorbed. Each fragment is alone in its cell on a clean face, where a film that grows is crowded and rough. Energies are electronic, with no zero-point energy unless they say so. The slab is Ru56Si56, with its lowest 56 atoms held, in a cell of 1.70 nm² by 25 Å, with a dipole correction. Its k-mesh is 2×2 shifted for structures and 3×3 for energies, which are extrapolated from a Gaussian smearing of 0.2 eV. Each energy had a search for lower electronic states. rev-vdW-DF2's also tested for a magnet, and the other methods have spin only where it found one. Wavenumbers are with the slab held still, so by the reduced mass the stretch of a bond to one of its atoms is too low, by up to about half where that atom is much the lighter. Reactants and products are each at their lowest found, and apart, from runs that aren't among those timed here. For a metal complex that any cycle doses, a whole silane, H2, O2, O3 and N2O, that is only among the forms in which it lands from the gas. Free molecules and solids were relaxed in rev-vdW-DF2 too, in cells and meshes of their own, and each method has one cutoff for them and the slab. Atoms count as bonded within 1.22 times the sum of their covalent radii plus 0.1 Å, and hollows of different stacking aren't told apart.", "search": "The learned potential PET-MAD began 18 scans and 40 guesses with the bonds half made, and refined the lowest, which it also tried at 24 other places. Another learned potential climbed from 32 copies of the lowest tops. DFT tried 4 of the lowest paths, and a lower one may exist. Moves between sites and conformers are taken to be faster than the step. One calculator jumped between all these structures, which is the likely cause of any warning on its trajectory's energy.", "known_errors": ["Against 15 barriers of small molecules on Ru, Rh, Ir and NiAl, derived from measurements (three are those of functionals that match molecular beams, one of them RPBE), the mean absolute error was 0.41 eV (46% of the mean size) in rev-vdW-DF2, 0.50 (55%) in r²SCAN+rVV10, 0.35 (39%) in optB88-vdW and 0.16 (18%) in RPBE. On average rev-vdW-DF2 put the 7 from the gas 0.56 eV (77%) too low, the 5 splittings on the surface 0.29 eV (31%) too low and the 3 recombinations 0.28 eV (22%) too high. In rev-vdW-DF2, 29 differences between them of over 0.2 eV (0.87 on average) were 58% off, and 86% had the right sign. So rev-vdW-DF2 missed our pass mark (0.2 eV and 25%, with differences under 50% off and 85% right in sign). RPBE met it. Trends between faces are barely tested. No measured case had a halogen, a precursor or a large ligand, or was on Mo or a silicide.", "A random 162 steps were searched again on PET-MAD alone, about three times as hard and from another seed. In rev-vdW-DF2 its top was over 0.1 eV lower (about 14% of a typical barrier) in 24, and that much higher in 11. Only 10 of the lower ones were converged saddles that lead to the products, and those were at most 0.5 eV lower.", "As a test of the program alone, VASP made r²SCAN+rVV10 single points on the same structures for 1099 steps of smaller fragments without spin. Its barriers differed from our DFT code's by a mean 0.004 eV (0.6% of their mean size), and by at most 0.03."], "outcome": "The top is a saddle that was converged on DFT's forces, with a negative curvature along its mode. DFT relaxations from its two sides gave the structures before and after it. Those could stop at 0.05 eV/Å, so either may be a shelf and no true minimum.", "top_above_the_reactants_eV": {"rev-vdW-DF2": 0.39, "r²SCAN+rVV10": 0.49, "optB88-vdW": 0.37, "RPBE": 0.49, "range": "0.12 eV, 28% of their mean size (0.12 eV without RPBE)"}, "top_above_the_free_molecule_eV": {"rev-vdW-DF2": -1.03, "r²SCAN+rVV10": -1.04, "optB88-vdW": -1.1, "RPBE": 0.61, "range": "1.71 eV, 181% of their mean size (0.07 eV without RPBE)", "signs": "differ, but only by RPBE's"}, "reaction_energy_eV": {"rev-vdW-DF2": -2.1, "r²SCAN+rVV10": -2.17, "optB88-vdW": -1.97, "RPBE": -1.44, "range": "0.73 eV, 38% of their mean size (0.20 eV without RPBE)", "signs": "agree"}, "rates": {"about": "By transition-state theory, at kT/h over the highest in free energy of the top and the two sides, with no tunnelling, diffusion or count of equivalent paths. Where two fragments meet, a constant is per site, and is to be multiplied by both coverages. The adsorbate's atoms vibrate harmonically on a rigid slab, with imaginary modes and those under 50 cm⁻¹ raised to that, which understates the entropy of what is loosely bound.", "°C": [200, 300, 400], "forward": {"rev-vdW-DF2_zero_point_change_to_the_top_eV": -0.03, "rev-vdW-DF2_prefactor_over_the_top_at_300_°C_per_s": "3.5e+12", "log10_rate_constant_per_s": {"rev-vdW-DF2": [8.6, 9.3, 9.8], "r²SCAN+rVV10": [7.6, 8.5, 9.1], "optB88-vdW": [8.9, 9.5, 10.0], "RPBE": [7.6, 8.5, 9.1], "range": [1.3, 1.0, 0.9], "range_without_RPBE": [1.3, 1.0, 0.9]}}, "backward": {"rev-vdW-DF2_zero_point_change_to_the_top_eV": -0.02, "rev-vdW-DF2_prefactor_over_the_top_at_300_°C_per_s": "4.0e+12", "log10_rate_constant_per_s": {"rev-vdW-DF2": [-13.8, -9.1, -5.9], "r²SCAN+rVV10": [-15.6, -10.7, -7.2], "optB88-vdW": [-12.1, -7.8, -4.8], "RPBE": [-7.8, -4.2, -1.7], "range": [7.8, 6.5, 5.5], "range_without_RPBE": [3.5, 2.9, 2.4]}}, "from_the_gas": {"about": "Of an ideal gas that is trapped at every collision, and then either leaves or takes this step, on 15 sites a nm².", "collisions_per_site_and_s_at_10_Pa": [3600.0, 3300.0, 3000.0], "log10_chance_per_collision": {"rev-vdW-DF2": [0.0, 0.0, 0.0], "r²SCAN+rVV10": [0.0, 0.0, 0.0], "optB88-vdW": [0.0, 0.0, 0.0], "RPBE": [-12.8, -11.5, -10.5], "range": [12.8, 11.5, 10.5], "range_without_RPBE": [0.0, 0.0, 0.0]}}}, "in_rev-vdW-DF2": {"apart": {"cyclo[C(CH2CH3)(SiI3)CHCHCHCH]*": "I to 1 Ru (×2)", "cyclo[C(CH2CH3)(SiI2)CHCHCHCH]*": "Si to 1 Ru; I to 1 Ru (×2)", "I*": "I to 2 Ru"}, "along_the_path": {"before": {"eV_against_the_top_on_the_structures_mesh": -0.04, "parting_Si9–I11_Å": 2.62, "bonded": "I to 1 Ru (×2)"}, "top": {"eV_against_the_top_on_the_structures_mesh": 0.0, "parting_Si9–I11_Å": 2.75, "bonded": "I to 1 Ru (×2)"}, "after": {"eV_against_the_top_on_the_structures_mesh": -1.02, "parting_Si9–I11_Å": 3.91, "bonded": "Si to 1 Si; I to 1 Ru (×2); I to 2 Ru"}}, "at_the_top": {"bonds_to_the_slab_Å": {"I11–Ru(s)": [2.71], "I12–Ru(s)": [2.71]}, "own_bonds_Å": {"C1–C5": 1.53, "C5–C8": 1.53, "C8–Si9": 1.98, "Si9–I10": 2.48, "Si9–I11": 2.75, "Si9–I12": 2.74, "C8–C13": 1.49, "C13–C15": 1.36, "C15–C17": 1.45, "C8–C19": 1.49, "C17–C19": 1.36}, "bader_charge_e": -0.08, "bader_charges_e": {"C1": 0.03, "C5": 0.05, "C8": -0.54, "Si9": 1.3, "I10": -0.42, "I11": -0.22, "I12": -0.22, "C13": -0.07, "C15": -0.03, "C17": -0.03, "C19": -0.07}, "work_function_eV": {"clean": 5.13, "with_it": 4.68}, "d_band_centre_of_the_bonded_atoms_when_clean_eV": -1.32, "largest_move_of_a_slab_atom_Å": 0.1, "wavenumbers_cm-1": "13i 20 23 26 31 43 54 57 60 69 94 99 114 116 133 150 178 205 255 296 327 371 412 568 587 709 715 767 774 804 847 904 913 943 997 1008 1047 1058 1073 1167 1180 1262 1293 1300 1355 1374 1406 1433 1435 1445 1533 2861 2934 2937 3000 3018 3110 3119 3132 3138", "structure_Å": "C1 0.00 0.00 3.93; H2 0.84 -0.48 4.45; H3 -0.84 0.07 4.64; H4 -0.31 -0.65 3.10; C5 0.39 1.38 3.40; H6 1.22 1.28 2.68; H7 -0.46 1.81 2.83; C8 0.78 2.36 4.51; Si9 1.39 4.03 3.65; I10 2.02 5.81 5.25; I11 -0.92 5.13 2.64; I12 3.85 3.39 2.64; C13 1.93 2.02 5.40; H14 2.87 1.60 5.05; C15 1.58 2.32 6.69; H16 2.23 2.21 7.56; C17 0.23 2.82 6.72; H18 -0.30 3.14 7.61; C19 -0.27 2.83 5.45; H20 -1.27 3.13 5.13; Ru(s) -1.02 5.04 -0.07; Ru(s) 3.84 3.30 -0.07"}}, "notes": ["cyclo[C(CH2CH3)(SiI3)CHCHCHCH]* is taken as it lands from the gas, with no full bond from its Si to the slab. A form with one may be much lower, and may be the one in which it lands on another face.", "Whatever has over nine atoms other than H is in a wider cell than the rest. Each energy is taken against its own cell's clean slab.", "In RPBE the reactant lies above the free molecule at this structure, so that method's rates here mean little."], "run_times": ["a search for a fragment's poses with the learned potential PET-MAD (132 atoms): 1,311 s on 16 vCPUs (AMD EPYC).", "a search for a step's saddles with the learned potential PET-MAD (132 atoms): 1,726 s on 16 vCPUs (AMD EPYC).", "rev-vdW-DF2 search for a saddle and its ends in our DFT code, with the learned potential PET-MAD choosing the steps, 2 runs (132 atoms): 3,436 to 3,956 s each on 16 vCPUs (Intel Xeon).", "rev-vdW-DF2 relaxation of a slab in our DFT code (112 atoms): 51 s on 16 vCPUs (AMD EPYC).", "rev-vdW-DF2 single point on a slab in our DFT code, with a search for lower electronic states, 3 runs (112 to 132 atoms): 32 to 483 s each on 16 vCPUs (AMD EPYC).", "r²SCAN+rVV10 single point on a slab in our DFT code, with a search for lower electronic states, 2 runs (112 to 132 atoms): 232 to 256 s each on 16 vCPUs (AMD EPYC).", "optB88-vdW single point on a slab in our DFT code, with a search for lower electronic states, 2 runs (112 to 132 atoms): 64 to 386 s each on 16 vCPUs (AMD EPYC, Intel Xeon).", "RPBE single point on a slab in our DFT code, with a search for lower electronic states, 2 runs (112 to 132 atoms): 51 to 82 s each on 16 vCPUs (AMD EPYC).", "searches for saddles and their ends with a learned potential, and not DFT (132 atoms): 54 s on one shared H100.", "rev-vdW-DF2 force constants of an adsorbate by finite differences in our DFT code, 4 runs (132 atoms): 774 to 1,833 s each on 16 vCPUs (AMD EPYC, Intel Xeon)."]}